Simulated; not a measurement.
{"material": "amorphous Hf₂P₂O₉ on 4H-SiC", "family": "amorphous insulators on GaN and silicon carbide", "design": {"channel": "4H-SiC", "host": "P", "guest": "Hf", "share": 0.5, "nitrogen": 0}, "what": "one cell of amorphous Hf₂P₂O₉", "formula": "Hf16O72P16", "method": "Quenched from the melt with the learned potential PET-MAD, which also gave the vibrations, and relaxed with its cell in r²SCAN (our DFT code). The gap with vibrations is from one snapshot, so its difference from the gap at rest is noisy. A gap is at Γ. It passes over one filled level for every 20 anions, and up to as many empty ones that are spread over fewer than ten atoms. The optical permittivity is from r²SCAN in VASP.", "check_against_measurements": {"summary": "Barriers for holes were compared with 18 photoemission values from three groups, mostly of simple oxides on GaN. A change of insulator within one group's values was 0.63 eV off, against 1.03 eV for predicting no change, but among the metal oxides alone it was hardly better than predicting no change. Barriers for electrons failed the same check (1.6 eV off, no better than no change), and oxynitrides, the interface's own dipole and the other properties are unchecked.", "properties": {"barrier for holes": {"bar": "missed, with an error in a change of 0.63 eV, where 0.5 was allowed and predicting no change gives 1.03", "least_change_taken_as_resolved": "0.65 eV"}}, "failed": {"barrier for electrons": "an error in a change of 1.63 eV, against a bar of 0.50 and 1.60 for predicting no change"}}, "known_limit": "Against 12 measured cases on GaN and SiC, ten of this method's conduction edges were within about 0.8 eV, as often high as low. MgO's was about 3 eV too low, and that of an oxide of Al and Ti 1.5 eV too high. So a change in the barrier for electrons between insulators was no better than predicting none.", "caveats": ["By our own rule, a cell is partly crystallised if its cations' strongest Bragg peak is over half a perfect crystal's. Glassy ones have 0.15 to 0.4 of it, and some lie between.", "The hybrid's gaps of these glasses can miss those of real films by about 2 eV either way. Silica's is 9.9 eV against a measured 8.9 (Afanas'ev and Stesmans, 2000), and MgO's barriers on GaN are 2.3 eV for holes and 0.1 for electrons, against a measured 1.2 and 2.8 (Supardan and colleagues, 2019)."], "quench_ps": 14.1, "partly_crystallised": false, "density_g_cm3": 4.435, "optical_permittivity_zz": 2.61, "gap_ev": {"r2scan": 5.306, "hse06": 6.484, "dielectric_dependent_pbe0": 8.61, "dielectric_dependent_pbe0_with_vibrations": 8.133}, "cations": {"Hf": {"anions_around": 5.875, "median_bond_angstrom": 2.075}, "P": {"anions_around": 4.0, "median_bond_angstrom": 1.533}}, "largest_force_left_ev_angstrom": 0.052, "structure_from_learned_potential": {"lattice_angstrom": [[11.888, 0.0, 0.0], [0.0, 11.888, 0.0], [0.0, 0.0, 11.888]], "sites_fractional": [["Hf", 0.0605, 0.1604, 0.461], ["O", 0.7039, 0.5702, 0.8763], ["O", 0.2432, 0.839, 0.0589], ["Hf", 0.6743, 0.3496, 0.5766], ["O", 0.1106, 0.0026, 0.4507], ["O", 0.1968, 0.5491, 0.3908], ["O", 0.6725, 0.4681, 0.4573], ["O", 0.0133, 0.3205, 0.5156], ["O", 0.7562, 0.6614, 0.4045], ["O", 0.1401, 0.9044, 0.2165], ["O", 0.8574, 0.9378, 0.5348], ["O", 0.5592, 0.2696, 0.4582], ["O", 0.5503, 0.616, 0.7585], ["O", 0.8181, 0.9795, 0.7331], ["P", 0.5999, 0.1495, 0.457], ["Hf", 0.3139, 0.8055, 0.888], ["O", 0.8515, 0.6187, 0.0196], ["O", 0.5167, 0.4077, 0.9015], ["Hf", 0.1625, 0.3025, 0.8117], ["P", 0.2209, 0.251, 0.2351], ["O", 0.4, 0.9614, 0.8226], ["Hf", 0.5107, 0.5663, 0.932], ["P", 0.6567, 0.5933, 0.4261], ["O", 0.2205, 0.1962, 0.5416], ["O", 0.5877, 0.9595, 0.92], ["O", 0.1948, 0.6767, 0.9227], ["O", 0.465, 0.7462, 0.9583], ["P", 0.5226, 0.6214, 0.2056], ["O", 0.1829, 0.697, 0.2051], ["O", 0.1821, 0.5151, 0.0658], ["O", 0.2738, 0.0019, 0.6071], ["O", 0.3062, 0.1572, 0.2219], ["P", 0.0497, 0.84, 0.7824], ["Hf", 0.6893, 0.8772, 0.7812], ["O", 0.7227, 0.8102, 0.929], ["O", 0.3268, 0.9412, 0.3274], ["O", 0.941, 0.5038, 0.5997], ["O", 0.7345, 0.7151, 0.7207], ["P", 0.2195, 0.6176, 0.4987], ["Hf", 0.0429, 0.5585, 0.7243], ["O", 0.0271, 0.3688, 0.72], ["Hf", 0.4517, 0.293, 0.8036], ["P", 0.6814, 0.6012, 0.7453], ["P", 0.5056, 0.0342, 0.8538], ["O", 0.4371, 0.9456, 0.0938], ["O", 0.3494, 0.729, 0.7499], ["Hf", 0.4541, 0.7083, 0.6189], ["O", 0.516, 0.0611, 0.5017], ["O", 0.3066, 0.3506, 0.7517], ["P", 0.9085, 0.9914, 0.6405], ["P", 0.1743, 0.1902, 0.0107], ["Hf", 0.4515, 0.9775, 0.6292], ["P", 0.2631, 0.1306, 0.6408], ["O", 0.8354, 0.3215, 0.6286], ["O", 0.5267, 0.7483, 0.2003], ["O", 0.015, 0.9228, 0.6832], ["O", 0.5657, 0.5705, 0.0945], ["O", 0.1585, 0.5656, 0.5988], ["O", 0.8686, 0.9462, 0.0884], ["O", 0.3868, 0.1492, 0.6771], ["O", 0.3453, 0.6143, 0.5244], ["O", 0.1477, 0.4853, 0.8594], ["O", 0.4777, 0.1477, 0.9017], ["O", 0.1812, 0.74, 0.477], ["O", 0.1832, 0.1473, 0.7403], ["O", 0.0342, 0.7743, 0.0811], ["O", 0.266, 0.2626, 0.9523], ["P", 0.1442, 0.8018, 0.1392], ["O", 0.5755, 0.0439, 0.7427], ["O", 0.8103, 0.9352, 0.2928], ["O", 0.8269, 0.4116, 0.9593], ["O", 0.0737, 0.2086, 0.9333], ["O", 0.9537, 0.1062, 0.6104], ["O", 0.3908, 0.8451, 0.5394], ["O", 0.9204, 0.1461, 0.3715], ["O", 0.1628, 0.8792, 0.8239], ["O", 0.3993, 0.582, 0.2191], ["O", 0.5858, 0.572, 0.3065], ["O", 0.6622, 0.9752, 0.144], ["O", 0.9557, 0.8409, 0.8685], ["O", 0.0548, 0.7258, 0.7244], ["O", 0.3441, 0.5346, 0.9367], ["Hf", 0.2969, 0.9867, 0.1701], ["P", 0.8326, 0.5296, 0.9286], ["O", 0.9101, 0.5639, 0.8297], ["O", 0.7513, 0.7911, 0.1452], ["O", 0.5701, 0.6434, 0.5094], ["O", 0.2096, 0.0713, 0.0362], ["Hf", 0.5673, 0.851, 0.0651], ["O", 0.142, 0.2497, 0.1259], ["Hf", 0.8746, 0.7883, 0.0125], ["Hf", 0.8041, 0.0494, 0.4141], ["P", 0.9496, 0.3749, 0.6101], ["Hf", 0.2381, 0.9006, 0.4556], ["O", 0.27, 0.3691, 0.2384], ["O", 0.1401, 0.2328, 0.3303], ["O", 0.5556, 0.8437, 0.6784], ["O", 0.7106, 0.505, 0.6719], ["Hf", 0.2425, 0.5394, 0.2283], ["O", 0.65, 0.1017, 0.3484], ["O", 0.5644, 0.3169, 0.6897], ["P", 0.7738, 0.9183, 0.1716], ["P", 0.2175, 0.554, 0.9489], ["O", 0.708, 0.154, 0.535]]}, "structure_after_r2scan": {"lattice_angstrom": [[11.851, -0.372, 0.129], [-0.372, 11.852, 0.206], [0.129, 0.206, 12.022]], "sites_fractional": [["Hf", 0.0649, 0.1578, 0.4602], ["O", 0.6983, 0.5816, 0.8755], ["O", 0.2449, 0.833, 0.0594], ["Hf", 0.6766, 0.3795, 0.5881], ["O", 0.1193, 0.0047, 0.4494], ["O", 0.1978, 0.5457, 0.3953], ["O", 0.6529, 0.4866, 0.4618], ["O", 0.0113, 0.318, 0.5136], ["O", 0.7416, 0.6749, 0.3766], ["O", 0.1399, 0.8979, 0.2119], ["O", 0.8819, 0.9217, 0.5432], ["O", 0.6354, 0.2502, 0.4878], ["O", 0.5476, 0.6233, 0.7578], ["O", 0.8343, 0.9783, 0.7362], ["P", 0.6283, 0.1236, 0.4716], ["Hf", 0.3145, 0.8016, 0.89], ["O", 0.847, 0.6177, 0.014], ["O", 0.5063, 0.4144, 0.9034], ["Hf", 0.1585, 0.2988, 0.8046], ["P", 0.2264, 0.2498, 0.2287], ["O", 0.4012, 0.9645, 0.8259], ["Hf", 0.5044, 0.5705, 0.9359], ["P", 0.6408, 0.6097, 0.4192], ["O", 0.2253, 0.2014, 0.5401], ["O", 0.5897, 0.9725, 0.9182], ["O", 0.1877, 0.6698, 0.9259], ["O", 0.4653, 0.7488, 0.958], ["P", 0.5071, 0.6272, 0.2056], ["O", 0.1636, 0.6876, 0.2029], ["O", 0.1697, 0.504, 0.068], ["O", 0.2739, 0.0067, 0.6078], ["O", 0.3088, 0.1577, 0.2204], ["P", 0.0574, 0.8346, 0.7821], ["Hf", 0.6875, 0.8944, 0.7809], ["O", 0.7211, 0.8234, 0.9259], ["O", 0.3275, 0.94, 0.3252], ["O", 0.9448, 0.4991, 0.5992], ["O", 0.7332, 0.7369, 0.7226], ["P", 0.2211, 0.6174, 0.4986], ["Hf", 0.0422, 0.5538, 0.7266], ["O", 0.0236, 0.3606, 0.717], ["Hf", 0.4407, 0.3001, 0.8063], ["P", 0.6792, 0.6194, 0.7475], ["P", 0.5073, 0.0437, 0.8534], ["O", 0.4397, 0.9497, 0.0923], ["O", 0.3482, 0.7274, 0.7539], ["Hf", 0.4521, 0.718, 0.6212], ["O", 0.507, 0.0739, 0.4979], ["O", 0.3025, 0.3584, 0.7439], ["P", 0.9253, 0.9858, 0.6429], ["P", 0.1844, 0.1872, 0.0056], ["Hf", 0.4499, 0.9879, 0.6337], ["P", 0.2632, 0.1343, 0.6393], ["O", 0.8291, 0.3187, 0.6276], ["O", 0.5206, 0.7544, 0.1983], ["O", 0.0313, 0.9233, 0.6869], ["O", 0.5526, 0.5745, 0.0997], ["O", 0.16, 0.5631, 0.602], ["O", 0.8755, 0.9412, 0.0881], ["O", 0.3856, 0.1572, 0.6797], ["O", 0.3469, 0.622, 0.5231], ["O", 0.1411, 0.4775, 0.8613], ["O", 0.4789, 0.1539, 0.9004], ["O", 0.1826, 0.7375, 0.4736], ["O", 0.18, 0.1461, 0.7368], ["O", 0.0293, 0.7747, 0.0761], ["O", 0.2756, 0.262, 0.9376], ["P", 0.1387, 0.7967, 0.1364], ["O", 0.5765, 0.0593, 0.7418], ["O", 0.8112, 0.91, 0.2885], ["O", 0.7957, 0.4118, 0.9611], ["O", 0.0802, 0.1998, 0.9354], ["O", 0.9715, 0.1042, 0.6129], ["O", 0.388, 0.8541, 0.5463], ["O", 0.9228, 0.1258, 0.3819], ["O", 0.1698, 0.8748, 0.8269], ["O", 0.3792, 0.5921, 0.2118], ["O", 0.5543, 0.5786, 0.3142], ["O", 0.6713, 0.9725, 0.1448], ["O", 0.9586, 0.8299, 0.8639], ["O", 0.0614, 0.7223, 0.7243], ["O", 0.3359, 0.5352, 0.9399], ["Hf", 0.2995, 0.9857, 0.1691], ["P", 0.8204, 0.5294, 0.9272], ["O", 0.9046, 0.5561, 0.8282], ["O", 0.7423, 0.7839, 0.136], ["O", 0.5699, 0.6666, 0.5079], ["O", 0.2186, 0.0703, 0.0347], ["Hf", 0.5667, 0.8584, 0.0618], ["O", 0.1562, 0.2488, 0.1166], ["Hf", 0.8716, 0.7888, 0.008], ["Hf", 0.8109, 0.0111, 0.4146], ["P", 0.9499, 0.3694, 0.6075], ["Hf", 0.2413, 0.9029, 0.4587], ["O", 0.276, 0.371, 0.2343], ["O", 0.1381, 0.2288, 0.3198], ["O", 0.5525, 0.8563, 0.6806], ["O", 0.7174, 0.5302, 0.6737], ["Hf", 0.2253, 0.5354, 0.23], ["O", 0.6704, 0.0925, 0.3564], ["O", 0.5559, 0.3384, 0.6915], ["P", 0.7758, 0.9078, 0.1684], ["P", 0.2084, 0.547, 0.9518], ["O", 0.7091, 0.0613, 0.549]]}, "run_times": ["r²SCAN and HSE06 on the channel's crystal in our DFT code (8 atoms): 8 s on 16 vCPUs (Intel Xeon).", "melt, quench and vibrations of the glass with PET-MAD, 6 runs (104 atoms): 1,494 to 1,848 s each on 4 vCPUs (AMD EPYC).", "r²SCAN relaxation of the glass in our DFT code, 6 runs (104 atoms): 165 to 645 s each on 16 vCPUs (AMD EPYC, Intel Xeon).", "levels of the glass in our DFT code, once with HSE06 and twice with dielectric-dependent PBE0, 6 runs (104 atoms): 415 to 674 s each on 16 vCPUs (AMD EPYC, Intel Xeon).", "melt and quench of the insulator on the channel with PET-MAD, 10 runs (284 atoms): 858 to 2,863 s each on 16 vCPUs (AMD EPYC, Intel Xeon).", "r²SCAN relaxation of the stack in our DFT code, 10 runs (380 atoms): 265 to 734 s each on 16 vCPUs (AMD EPYC, Intel Xeon)."]}